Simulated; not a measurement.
{"material": "amorphous SiO₂/largely crystalline HfO₂ with an oxide layer of 75% W and 25% Na", "family": "dipole layers between amorphous silica and largely crystalline hafnia", "design": {"dopant": "W", "codopant": "Na", "share": 25}, "added_cations_1e14_per_cm2": {"Na": 1.81, "W": 5.44}, "method": "Learned potentials made this structure. NEP89 quenched the two films, and PET-MAD relaxed them, and then, with every mass set to 25 u, melted the middle of the stack at 5000 K, held it at 3200 K for 4.5 ps, cooled it to 1400 K in 9 ps and then to 100 K, and relaxed it. r²SCAN at 500 eV (PAW, Γ point, dipole correction) then relaxed it for up to 12 steps, towards 0.12 eV/Å. Atoms tagged 0 stayed where the potentials put them, and those tagged 2 moved as one body. The undoped stacks' and crystalline oxides' values were calculated beforehand in the DFT code, with the same PAW files. A threshold shift is the vacuum step of a blank, which is the same stack with a layer of HfO₂, less this stack's.", "check_against_measurements": "This method missed its check: for six elements, differences between mean shifts were 0.32 V off, where 0.25 was allowed and predicting no change gives 0.44. That supports a large change's direction, and not its size. The other quantities are unchecked. No measured shift was compared for Na. No measured shift was compared for W.", "limits": "There is no silicon channel, gate metal or fixed charge, and the layer was put at the interface by hand. The potentials have no explicit long-range electrostatics. PET-MAD's energies favour large dipoles more than r²SCAN's do, so it probably exaggerates differences between layers. The slab's free faces can set its gap. The melt's height is fixed by an assumed volume for each oxide, which the added thickness mostly repeats.", "note": "This is one small glass. Its step scatters from glass to glass by 0.6 to 1.2 V, depending on the layer, so only the mean of many is a prediction. A state's shares are as the DFT code divides it among the atoms, and another division would give other shares.", "zero_of_the_shifts": "The blank only adds HfO₂ to HfO₂, which should shift nothing, yet its vacuum step lies 0.26 ± 0.05 V from that of the stack with no layer, for an unknown cause. So the zero of these shifts is unsure by about that much, and those from the blank were mostly more negative than the measured ones.", "threshold_shift_of_all_cells_V": {"mean": -0.614, "standard_error": 0.08, "cells": 126, "mean_from_the_stack_with_no_layer": -0.355}, "r2SCAN": {"vacuum_step_hafnia_less_silica_eV": -0.757, "slab_gap_eV": 3.302, "highest_filled_state_shares": {"Si": 0.0, "O": 0.95, "Hf": 0.05, "W": 0.0, "Na": 0.0}, "lowest_empty_state_shares": {"Si": 0.0, "O": 0.37, "Hf": 0.02, "W": 0.61, "Na": 0.0}, "threshold_shift_V": -0.869, "largest_force_left_eV_per_angstrom": 0.062, "dopants": {"Na": {"effective_coordination_number": 3.86, "oxygen_bond_angstrom": 2.311, "share_of_its_oxygens_on_Si": 0.25, "share_of_its_oxygens_on_Hf": 0.0}, "W": {"effective_coordination_number": 4.24, "oxygen_bond_angstrom": 1.819, "share_of_its_oxygens_on_Si": 0.09, "share_of_its_oxygens_on_Hf": 0.35}}, "Si_O_Si_bridges": 47, "oxygens_on_one_Si": 2, "O_O_bonds": 0}, "structure_from_the_learned_potentials": {"cell_angstrom": [10.5, 10.5, 30.0], "elements": "Si Si O O Si O O Si O Si Si Si O O O O Si Si O O O O Si O O O O O Si O Si O O O O O Si O Si O Si O O O O O O O O O Si O Si Si Si Si O Si O O O O O Si Si O O O O O O Si O O O O O O Hf O O O O O Hf O O Hf O Hf O O Hf O O O Hf Hf O Hf Hf O O Hf O O O O Hf Hf O Hf Hf Hf O O O O Hf O O O O O O O Hf O Hf Hf O O Hf O O O O Hf Hf Hf O Hf O O O O O O O W O O O O O O O W W O W O Na O W O W O O O Na", "tags": "100111101110010111010010101001011010100111000111111010001110000100111010112212212112222221111121121222211212222121211112221111112122212121211122111111111111111111111111111", "positions_angstrom": [[7.265, 4.08, 12.0], [10.06, 7.42, 6.247], [2.42, 7.739, 7.385], [3.744, 8.129, 9.693], [0.197, 0.128, 13.515], [0.62, 3.505, 9.354], [6.176, 5.871, 9.862], [6.4, 3.985, 6.793], [5.777, 10.467, 10.776], [2.33, 1.582, 11.906], [8.704, 1.715, 11.899], [7.18, 6.887, 5.94], [9.618, 8.591, 7.298], [3.898, 1.288, 12.076], [2.889, 2.609, 8.309], [0.639, 9.293, 9.759], [0.611, 3.608, 10.958], [7.464, 4.966, 9.41], [6.654, 5.325, 5.85], [0.275, 5.122, 11.405], [2.307, 5.9, 5.589], [6.117, 7.909, 5.21], [5.022, 5.301, 10.886], [0.992, 3.598, 6.783], [4.151, 4.296, 9.957], [8.722, 7.001, 5.381], [9.741, 7.517, 11.293], [6.251, 1.048, 8.357], [8.091, 9.01, 7.663], [5.727, 4.546, 12.156], [3.432, 8.661, 8.235], [1.915, 0.807, 10.544], [9.535, 6.091, 15.591], [0.709, 1.144, 8.23], [7.452, 3.704, 10.426], [4.889, 4.062, 7.362], [9.4, 5.958, 11.178], [2.571, 5.163, 8.064], [4.986, 8.916, 5.835], [1.864, 7.628, 11.424], [1.5, 0.065, 9.174], [0.37, 9.428, 12.476], [0.806, 8.001, 5.342], [0.138, 6.085, 7.007], [6.625, 2.439, 6.212], [4.732, 8.63, 15.121], [8.102, 1.022, 10.576], [8.3, 5.34, 12.242], [9.951, 2.63, 11.494], [8.826, 5.784, 9.667], [3.444, 7.851, 11.243], [2.778, 10.134, 8.228], [0.521, 8.497, 11.197], [1.266, 2.675, 8.118], [3.678, 4.028, 8.429], [6.469, 0.862, 6.732], [4.182, 6.47, 11.595], [4.858, 10.481, 12.109], [7.556, 2.621, 12.645], [7.447, 4.266, 7.992], [7.717, 10.283, 6.676], [4.834, 8.659, 7.441], [3.55, 8.438, 5.148], [6.932, 0.304, 9.693], [1.484, 5.181, 6.838], [7.299, 7.582, 7.426], [2.005, 3.158, 11.652], [7.709, 9.478, 9.156], [9.224, 0.77, 13.122], [5.354, 0.035, 5.807], [3.968, 9.114, 12.103], [2.321, 7.546, 5.77], [7.615, 9.697, 19.305], [7.722, 2.559, 19.252], [3.617, 4.409, 24.801], [6.062, 7.903, 24.848], [7.732, 0.93, 21.192], [6.382, 6.151, 23.036], [7.499, 0.903, 23.316], [2.538, 5.926, 19.242], [3.661, 6.148, 22.84], [0.187, 10.161, 15.055], [2.516, 7.804, 21.078], [8.916, 9.651, 22.84], [7.499, 4.402, 23.322], [8.87, 7.904, 24.797], [3.616, 0.904, 24.792], [2.25, 7.9, 23.318], [6.057, 0.899, 24.841], [1.235, 4.409, 19.693], [5.018, 0.897, 21.059], [10.262, 4.393, 21.042], [9.108, 9.74, 20.664], [0.684, 3.468, 15.82], [8.864, 0.905, 24.793], [0.998, 1.175, 17.344], [1.423, 7.689, 19.167], [10.164, 6.151, 24.425], [10.282, 8.094, 20.468], [2.25, 4.402, 23.322], [4.915, 9.649, 24.42], [6.381, 2.653, 23.034], [1.136, 9.652, 23.038], [6.522, 4.277, 19.447], [2.435, 2.709, 19.305], [6.061, 4.398, 24.852], [8.565, 9.246, 16.633], [8.909, 2.656, 22.84], [4.913, 6.15, 24.428], [2.247, 0.903, 23.321], [3.66, 2.659, 22.842], [9.155, 6.243, 20.644], [7.502, 7.901, 23.322], [3.902, 2.638, 20.728], [1.131, 6.151, 23.031], [10.306, 0.983, 20.945], [5.033, 7.814, 20.852], [7.824, 7.96, 21.186], [9.076, 2.675, 20.74], [8.868, 4.409, 24.798], [3.663, 9.649, 22.836], [1.13, 2.652, 23.031], [2.537, 0.932, 21.174], [3.035, 10.108, 16.09], [2.532, 4.398, 21.254], [0.074, 6.034, 19.123], [1.231, 0.982, 19.478], [10.469, 2.81, 18.995], [10.163, 9.65, 24.427], [3.907, 6.106, 20.719], [0.812, 7.899, 24.848], [0.806, 0.903, 24.85], [4.912, 2.652, 24.427], [5.06, 4.417, 20.907], [0.811, 4.399, 24.848], [7.762, 4.365, 21.138], [3.62, 7.902, 24.79], [3.765, 9.639, 20.688], [10.161, 2.652, 24.425], [6.494, 8.03, 19.495], [5.244, 2.597, 19.157], [6.361, 0.896, 19.576], [6.386, 9.65, 23.028], [8.91, 6.153, 22.84], [3.994, 1.773, 14.875], [9.138, 1.404, 16.343], [1.436, 1.124, 13.181], [6.78, 6.146, 15.507], [10.005, 10.349, 18.758], [5.602, 6.229, 16.972], [0.571, 8.453, 17.34], [5.132, 9.732, 19.192], [2.156, 9.697, 19.389], [5.143, 5.929, 18.836], [5.636, 0.067, 13.541], [9.092, 4.061, 17.382], [4.063, 6.239, 16.102], [3.188, 8.241, 16.017], [10.108, 9.894, 16.881], [8.238, 3.779, 14.77], [10.285, 2.59, 17.01], [7.647, 6.218, 19.327], [7.525, 1.522, 14.768], [6.159, 7.849, 17.435], [4.68, 0.247, 15.25], [3.058, 7.911, 17.784], [8.246, 5.002, 15.978], [1.96, 7.622, 14.962], [6.603, 4.604, 17.318], [5.916, 0.61, 16.415], [1.08, 5.554, 14.8]]}, "structure_after_r2SCAN": {"cell_angstrom": [10.5, 10.5, 30.0], "elements": "Si Si O O Si O O Si O Si Si Si O O O O Si Si O O O O Si O O O O O Si O Si O O O O O Si O Si O Si O O O O O O O O O Si O Si Si Si Si O Si O O O O O Si Si O O O O O O Si O O O O O O Hf O O O O O Hf O O Hf O Hf O O Hf O O O Hf Hf O Hf Hf O O Hf O O O O Hf Hf O Hf Hf Hf O O O O Hf O O O O O O O Hf O Hf Hf O O Hf O O O O Hf Hf Hf O Hf O O O O O O O W O O O O O O O W W O W O Na O W O W O O O Na", "tags": "100111101110010111010010101001011010100111000111111010001110000100111010112212212112222221111121121222211212222121211112221111112122212121211122111111111111111111111111111", "positions_angstrom": [[7.286, 4.13, 12.046], [10.06, 7.42, 6.247], [2.42, 7.739, 7.385], [3.729, 8.125, 9.691], [0.265, 0.224, 13.49], [0.617, 3.54, 9.323], [6.177, 5.874, 9.849], [6.4, 3.985, 6.793], [5.785, 10.414, 10.702], [2.366, 1.661, 11.832], [8.734, 1.758, 11.87], [7.18, 6.887, 5.94], [9.618, 8.591, 7.298], [3.927, 1.33, 11.903], [2.889, 2.609, 8.309], [0.67, 9.302, 9.799], [0.621, 3.659, 10.923], [7.473, 4.975, 9.415], [6.654, 5.325, 5.85], [0.273, 5.166, 11.374], [2.307, 5.9, 5.589], [6.117, 7.909, 5.21], [5.033, 5.305, 10.884], [0.992, 3.598, 6.783], [4.158, 4.303, 9.952], [8.722, 7.001, 5.381], [9.763, 7.564, 11.312], [6.251, 1.048, 8.357], [8.091, 9.01, 7.663], [5.733, 4.552, 12.153], [3.432, 8.661, 8.235], [1.882, 0.869, 10.51], [9.52, 6.129, 14.859], [0.709, 1.144, 8.23], [7.478, 3.741, 10.46], [4.889, 4.062, 7.362], [9.4, 6.012, 11.165], [2.571, 5.163, 8.064], [4.986, 8.916, 5.835], [1.893, 7.64, 11.478], [1.502, 0.073, 9.173], [0.448, 9.444, 12.546], [0.806, 8.001, 5.342], [0.138, 6.085, 7.007], [6.625, 2.439, 6.212], [4.796, 9.055, 15.1], [8.088, 1.065, 10.567], [8.299, 5.412, 12.222], [9.985, 2.656, 11.449], [8.824, 5.825, 9.654], [3.469, 7.873, 11.252], [2.778, 10.134, 8.228], [0.557, 8.525, 11.248], [1.266, 2.675, 8.118], [3.678, 4.028, 8.429], [6.469, 0.862, 6.732], [4.206, 6.488, 11.595], [4.878, 10.525, 12.026], [7.651, 2.678, 12.675], [7.447, 4.266, 7.992], [7.717, 10.283, 6.676], [4.834, 8.659, 7.441], [3.55, 8.438, 5.148], [6.954, 0.311, 9.678], [1.484, 5.181, 6.838], [7.299, 7.582, 7.426], [2.035, 3.233, 11.589], [7.752, 9.494, 9.154], [9.285, 0.802, 13.063], [5.354, 0.035, 5.807], [3.99, 9.154, 12.09], [2.321, 7.546, 5.77], [7.84, 10.475, 19.368], [7.951, 3.336, 19.303], [3.856, 5.181, 24.849], [6.301, 8.676, 24.897], [7.976, 1.707, 21.251], [6.621, 6.924, 23.085], [7.738, 1.676, 23.365], [2.748, 6.68, 19.309], [3.9, 6.92, 22.889], [0.263, 10.451, 15.068], [2.743, 8.574, 21.131], [9.155, 10.423, 22.888], [7.738, 5.175, 23.371], [9.109, 8.676, 24.846], [3.855, 1.676, 24.84], [2.489, 8.673, 23.366], [6.296, 1.671, 24.89], [1.456, 5.165, 19.721], [5.245, 1.67, 21.153], [10.502, 5.121, 21.073], [9.336, 10.51, 20.715], [1.001, 4.094, 15.777], [9.102, 1.678, 24.841], [1.404, 1.939, 17.375], [1.635, 8.43, 19.244], [10.403, 6.923, 24.474], [10.498, 8.871, 20.518], [2.49, 5.175, 23.371], [5.154, 10.422, 24.468], [6.62, 3.426, 23.082], [1.375, 10.424, 23.087], [6.733, 5.042, 19.513], [2.651, 3.466, 19.367], [6.3, 5.171, 24.9], [8.68, 9.769, 16.78], [9.148, 3.429, 22.888], [5.152, 6.922, 24.476], [2.486, 1.676, 23.369], [3.899, 3.432, 22.89], [9.357, 7.001, 20.689], [7.741, 8.673, 23.37], [4.119, 3.41, 20.79], [1.37, 6.923, 23.08], [10.534, 1.758, 20.921], [5.254, 8.583, 20.896], [8.05, 8.725, 21.227], [9.309, 3.44, 20.777], [9.107, 5.181, 24.846], [3.902, 10.421, 22.884], [1.369, 3.424, 23.079], [2.762, 1.693, 21.207], [3.095, 10.608, 15.922], [2.758, 5.161, 21.295], [0.27, 6.788, 19.185], [1.486, 1.732, 19.482], [10.676, 3.61, 18.905], [10.402, 10.423, 24.476], [4.135, 6.863, 20.774], [1.051, 8.672, 24.896], [1.045, 1.676, 24.898], [5.151, 3.424, 24.475], [5.294, 5.177, 20.986], [1.05, 5.172, 24.897], [8.003, 5.157, 21.175], [3.858, 8.674, 24.839], [3.985, 10.404, 20.746], [10.4, 3.424, 24.473], [6.709, 8.81, 19.546], [5.461, 3.355, 19.23], [6.578, 1.671, 19.684], [6.625, 10.422, 23.077], [9.148, 6.926, 22.888], [4.086, 2.158, 14.527], [9.519, 1.918, 16.294], [1.504, 1.202, 13.121], [6.999, 6.91, 15.583], [10.218, 11.118, 18.716], [5.818, 6.956, 17.052], [0.733, 9.09, 17.429], [5.355, 10.524, 19.265], [2.38, 10.446, 19.431], [5.365, 6.677, 18.927], [5.686, 0.257, 13.406], [9.196, 4.541, 17.031], [4.24, 6.825, 16.259], [3.262, 8.739, 16.04], [10.208, 10.474, 16.916], [7.552, 4.203, 14.697], [10.619, 3.204, 16.965], [7.87, 6.989, 19.356], [7.725, 1.872, 14.878], [6.293, 8.604, 17.507], [4.749, 0.673, 15.068], [3.236, 8.616, 17.826], [8.201, 5.429, 15.73], [2.023, 7.973, 15.091], [6.767, 5.323, 17.381], [5.989, 1.12, 16.194], [1.241, 5.974, 14.444]]}, "run_times": ["melt and quench of 2 cells with the learned potential PET-MAD, 64 runs (171 atoms): 2,325 to 6,696 s each on 4 vCPUs (AMD EPYC, Intel Xeon).", "r²SCAN relaxation, 127 runs (171 atoms): 141 to 1,203 s each on 16 vCPUs (AMD EPYC, Intel Xeon).", "HSE06 single point, 4 runs (171 atoms): 728 to 1,085 s each on 16 vCPUs (AMD EPYC, Intel Xeon)."]}